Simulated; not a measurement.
{"formula": "TiV5W4", "space_group": "P4/mmm", "property": "magnetic ground state among collinear orders", "method": {"name": "r²SCAN", "program": "dft", "known_error": "On metals of V to Ni other than oxides and halides in our tests, it told rightly whether a magnet has a net moment or is an antiferromagnet in 82 of 96, made strong magnets' net moments 14% too large on average, and gave moments to 13 of 22 that have no magnetic order. Its competing phases and elements may have used any of our builds. Put on one zero, their energies agreed within 0.13 meV per atom in nine of ten, but about one magnetic run in fifty ended in another state."}, "notes": ["The moments are spins alone, and a site's is that within a sphere whose radius is about 0.4 of its atom's shortest bond.", "A label such as V1 counts that element's sites, in the structure's order.", "The values with spin–orbit coupling rest on a further run, with no atom moved and the spins started along c. All the others leave it out.", "Moments that are too large can reverse the polarisation's sign, as they do in iron.", "In our tests r²SCAN made most magnetic metals' net moments too large, a few by over half. A weak moment can be several times too large, and even a large one may not be real."], "caution": "Some of these results are doubtful; see the notes after them.", "values": {"magnetic_order": "ferromagnetic", "kind_of_order_is_decided_in_this_method": false, "net_moment_μB_per_formula_unit": 2.29, "magnetisation_T": 0.18, "site_moments_μB": {"Ti": 0.23, "V1": -0.04, "V2": 0.86, "W1": -0.08, "W2": 0.04}, "spin_polarisation_at_fermi_level_percent": -20, "with_spin_orbit": {"sizes_of_spin_moments_μB": {"Ti": 0.2, "V": {"from": 0.01, "to": 0.83}}, "net_spin_moment_μB_per_formula_unit": 2.06}, "without_it_on_the_same_k_points": {"sizes_of_spin_moments_μB": {"Ti": 0.21, "V": {"from": 0.0, "to": 0.84}}, "net_spin_moment_μB_per_formula_unit": 2.15}, "list_of_orders": [{"order": "spins opposed in all of the V2–V2 pairs at 3.08 Å, all at 3.33 Å and none at 12.14 Å", "energy_meV_per_magnetic_atom": -0.3}, {"order": "parallel spins", "energy_meV_per_magnetic_atom": 0}, {"order": "spins opposed in half of the V2–V2 pairs at 3.08 Å, all at 3.33 Å and none at 12.14 Å", "energy_meV_per_magnetic_atom": 0.7}, {"order": "spins opposed in none of the V2–V2 pairs at 3.08 Å, none at 3.33 Å and all at 12.14 Å", "energy_meV_per_magnetic_atom": 1.1}]}, "structure": {"cell": {"a": 3.075, "c": 15.488}, "sites": [["Ti", "1a", 0, 0, 0], ["V", "1d", 0.5, 0.5, 0.5], ["V", "2h", 0.5, 0.5, 0.1076], ["V", "2h", 0.5, 0.5, 0.3026], ["W", "2g", 0, 0, 0.2025], ["W", "2g", 0, 0, 0.4013]], "relaxed_in": "r²SCAN", "starting_structure": "a calculated one from the Alexandria database"}, "ground_state": {"method": "r²SCAN", "program": "dft", "energy_above_hull_meV_per_atom": 31}, "notes_on_the_results": {"notes": ["By their coarse meshes of k-points, the list's energies can be several meV off.", "The polarisation is averaged over about 0.1 eV, and is negative since it favours the minority spin.", "The magnetic order is undecided, since the lowest states are too close to rank with confidence. One of them has opposed spins and no net moment, and the values are for another.", "This is the lowest state found from 14 collinear starts. The list's distances and energies, per magnetic atom, are from rougher runs with fewer k-points, on the structure relaxed from parallel spins. With the two compared states relaxed and with the full k-points, the best other state lies 1.9 meV per magnetic atom higher. The list leaves out further states, from +11.2 up. The atoms that count as magnetic here are 2/5 of the V."]}}